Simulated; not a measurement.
{"material": "Au(111) on Ta₂O₅(100) (B-type pentoxide structure)", "family": "metal films on oxides and halides", "design": {"metal": "Au(111)", "substrate": "Ta2O5(100)"}, "interface": "Au(111) on Ta₂O₅(100) (B-type pentoxide structure)", "metal_structure": "fcc", "model": "A clean film on a clean face, at 0 K. It is strained to a common cell with at least six of its atoms to a layer, and never to a smaller one or a multiple of that, even where the two lattices match, so it usually meets the face at many different sites. The work of adhesion is the work to part them, or twice the metal's surface energy if that is less. The contact angle follows from it by the Young–Dupré equation.", "method": "r²SCAN+rVV10 with PAW at 450 eV, in the DFT code. The learned potential PET-MAD searched for the face's reconstruction and the film's placing, and DFT relaxed the lowest that it found, with the ceramic's lower half held and the film's outer layers rigid. There is no dipole correction. Each material's crystal and surface energy, and an insulator's band edges, were calculated once beforehand, and aren't among this design's timed runs.", "check_against_measurements": {"summary": "The work of adhesion was compared with published wetting, mostly read at second hand (Harding 1970, Ogino 1973, Li 1992, Gladkikh 2015, and others). Nearly all is of liquid drops, whose works were divided by 0.78, the median ratio of the liquids' measured tensions to the calculated surface energies. On 46 pairs, changes were 0.73 J/m² off, against 0.84 for predicting none, but changes of substrate alone were no better than predicting none, and Fe, Co and Ni on silica came out about 1 J/m² too low. So the least change is supported only for a change of metal. A single contact angle, fitted to all pairs, does better, at 0.60. Pairs that reacted in the laboratory were left out, though some are allowed here, such as Ti on MgO. The angle was not scored, and the height and the barrier are unchecked. Three pairs that were found later, on Y₂O₃ and BaTiO₃, were missed by 0.4 to 0.6 J/m², and leave those figures nearly as they are. Only 16 of the listed crystals were compared, so the rest are unchecked, as are films of Sb, Bi and compounds.", "properties": {"work of adhesion": {"bar": "missed, with an error in a change of 0.73 J/m² where at most 0.45 was allowed, and 73% of signs right where 80% were needed", "least_change_taken_as_resolved": "0.8 J/m²"}}, "failed": {"a work of adhesion's change between two substrates": "an error in a change of 0.68 J/m², against a bar of 0.45 and 0.60 for predicting no change"}}, "warnings": ["A barrier below about 1 eV may be no barrier at all, since r²SCAN's Fermi level stops near its own conduction edge, which lies up to 0.8 eV below HSE06's.", "There is no Hubbard U, and no spin unless the metal is a magnet, so electrons that pass to the oxide's cations are poorly described."], "work_of_adhesion_J_per_m2": 0.59, "work_to_part_J_per_m2": 0.59, "work_to_part_before_sides_relax_J_per_m2": 0.62, "work_to_part_by_PET_MAD_J_per_m2": 0.12, "given_back_as_sides_relax_J_per_m2": {"film": 0.01, "ceramic": 0.02}, "contact_angle_degrees": 121, "metal_surface_energy_J_per_m2": 1.22, "ceramic_surface_energy_mean_of_both_faces_J_per_m2": 1.26, "first_layer_above_highest_ceramic_atom_angstrom": 2.52, "first_layer_to_nearest_ceramic_atom": {"Au–O": {"least_angstrom": 2.54, "mean_angstrom": 2.99, "film_atoms": 15, "film_atoms_near_the_least": 6, "near_means_within_angstrom": 0.35}, "Au–Ta": {"least_angstrom": 3.34, "mean_angstrom": 3.64, "film_atoms": 15, "film_atoms_near_the_least": 8, "near_means_within_angstrom": 0.35}}, "in_the_top_angstrom_of_a_cell_of_the_bare_face": "4 O and 2 Ta", "area_angstrom2": 106.8, "film_principal_strains": [0.032, -0.0519], "angle_as_laid_between_film_shortest_in_plane_bond_and_face_shortest_repeat_degrees": 7.2, "k_mesh": [4, 2, 1], "electron_barrier_with_HSE06_edges_eV": 0.84, "ceramic_HSE06_gap_on_its_mesh_eV": 4.79, "barrier_range_over_the_middle_atoms_eV": 0.05, "barrier_definition": "The bulk's HSE06 conduction edge, lined up on the electrostatic potential at the slab's middle atoms, less the slab's r²SCAN+rVV10 Fermi level. The range is the span of those atoms' line-ups. That span is between single sites of a thin, relaxed slab, and isn't the mean's error. In 173 test designs the innermost atoms alone moved the mean by at most about 0.25 eV.", "bulk_HSE06_and_r2SCAN_edges_seconds_on_16_CPUs": 100, "crystals": ["Ta₂O₅ is indexed in C2/c, with a = 12.782 Å, b = 4.846 Å, c = 5.512 Å, β = 104.2°, as DFT relaxed it. It started from the Crystallography Open Database's entry 1528678, of Nb2O5, which PET-MAD relaxed first."], "structure_relaxed_by_PET_MAD": {"cell_angstrom": [[4.846, 5.512, 0.0], [-9.691, 11.024, 0.0], [0.0, 0.0, 32.399]], "elements": ["O", "O", "O", "O", "O", "O", "O", "O", "Ta", "Ta", "Ta", "Ta", "Ta", "Ta", "Ta", "Ta", "O", "O", "O", "O", "O", "O", "O", "O", "O", "O", "O", "O", "O", "O", "O", "O", "O", "O", "O", "O", "O", "O", "O", "O", "Ta", "Ta", "Ta", "Ta", "Ta", "Ta", "Ta", "Ta", "O", "O", "O", "O", "O", "O", "O", "O", "O", "O", "O", "O", "O", "O", "O", "O", "Ta", "Ta", "Ta", "Ta", "Ta", "Ta", "Ta", "Ta", "O", "O", "O", "O", "O", "O", "O", "O", "O", "O", "O", "O", "O", "O", "O", "O", "O", "O", "O", "O", "O", "O", "O", "O", "Ta", "Ta", "Ta", "Ta", "Ta", "Ta", "Ta", "Ta", "O", "O", "O", "O", "O", "O", "O", "O", "Au", "Au", "Au", "Au", "Au", "Au", "Au", "Au", "Au", "Au", "Au", "Au", "Au", "Au", "Au", "Au", "Au", "Au", "Au", "Au", "Au", "Au", "Au", "Au", "Au", "Au", "Au", "Au", "Au", "Au", "Au", "Au", "Au", "Au", "Au", "Au", "Au", "Au", "Au", "Au", "Au", "Au", "Au", "Au", "Au", "Au", "Au", "Au", "Au", "Au", "Au", "Au", "Au", "Au", "Au", "Au", "Au", "Au", "Au", "Au"], "positions_angstrom": [[-4.699, 5.942, 5.5], [-4.699, 11.454, 5.5], [0.146, 0.429, 5.5], [0.146, 5.942, 5.5], [-0.143, 8.697, 5.5], [-4.989, 8.697, 5.5], [-4.989, 14.21, 5.5], [-0.143, 3.185, 5.5], [-3.766, 9.945, 6.303], [-8.612, 9.945, 6.303], [1.08, 4.433, 6.303], [-3.766, 4.433, 6.303], [-1.078, 7.189, 6.302], [-5.924, 7.189, 6.302], [-5.924, 12.701, 6.302], [-1.078, 1.677, 6.302], [-2.555, 8.439, 6.341], [-7.401, 8.439, 6.341], [2.29, 2.927, 6.341], [-2.555, 2.927, 6.341], [-2.287, 11.194, 6.339], [-7.133, 11.194, 6.339], [2.558, 5.682, 6.339], [-2.287, 5.682, 6.339], [-4.359, 10.042, 8.094], [-4.359, 15.554, 8.094], [0.487, 4.53, 8.094], [0.487, 10.042, 8.094], [-0.487, 7.285, 8.094], [-5.333, 7.285, 8.094], [-5.333, 12.797, 8.094], [-0.487, 1.773, 8.094], [-2.145, 9.157, 9.439], [-6.991, 9.157, 9.439], [2.701, 3.645, 9.439], [-2.145, 3.645, 9.439], [-2.701, 6.401, 9.439], [-2.701, 11.913, 9.439], [-7.547, 11.913, 9.439], [2.145, 6.401, 9.439], [-1.196, 7.629, 9.828], [-6.042, 7.629, 9.828], [-6.042, 13.141, 9.828], [-1.196, 2.117, 9.828], [-3.649, 10.385, 9.827], [-8.495, 10.385, 9.827], [1.196, 4.873, 9.827], [-3.649, 4.873, 9.827], [-0.35, 5.832, 10.637], [-0.35, 11.344, 10.637], [-5.196, 11.344, 10.637], [4.496, 5.832, 10.637], [-4.496, 8.588, 10.637], [-4.496, 14.1, 10.637], [0.35, 3.076, 10.637], [0.35, 8.588, 10.637], [-2.075, 7.513, 11.765], [-2.075, 13.026, 11.764], [-6.921, 13.026, 11.765], [2.77, 7.516, 11.767], [-2.77, 10.27, 11.762], [-7.616, 10.272, 11.764], [2.075, 4.76, 11.765], [-2.77, 4.759, 11.768], [-1.218, 5.709, 12.556], [-1.22, 11.219, 12.549], [-6.064, 11.22, 12.552], [3.626, 5.71, 12.556], [-3.628, 8.463, 12.55], [-3.627, 13.978, 12.551], [1.219, 2.953, 12.551], [1.221, 8.468, 12.558], [-0.282, 9.693, 12.962], [-5.128, 9.693, 12.96], [-5.131, 15.207, 12.96], [-0.283, 4.182, 12.961], [-4.563, 6.937, 12.959], [-4.563, 12.451, 12.96], [0.282, 1.426, 12.96], [0.283, 6.94, 12.96], [-2.93, 8.822, 14.304], [-7.777, 8.831, 14.305], [1.915, 3.308, 14.308], [-2.936, 3.307, 14.323], [-1.909, 6.064, 14.315], [-1.92, 11.575, 14.3], [-6.76, 11.577, 14.308], [2.927, 6.07, 14.312], [-4.683, 10.463, 16.095], [-4.691, 15.98, 16.078], [0.162, 4.949, 16.072], [0.179, 10.47, 16.085], [-0.159, 7.708, 16.095], [-5.013, 7.708, 16.07], [-5.014, 13.227, 16.063], [-0.168, 2.199, 16.081], [-3.517, 8.914, 16.087], [-3.516, 14.437, 16.089], [1.331, 3.404, 16.093], [1.332, 8.926, 16.109], [-1.322, 6.164, 16.099], [-1.33, 11.674, 16.083], [-6.167, 11.679, 16.089], [3.515, 6.166, 16.097], [-2.604, 7.385, 16.9], [-2.596, 12.901, 16.875], [-7.43, 12.911, 16.908], [2.257, 7.398, 16.942], [-2.243, 10.14, 16.883], [-7.108, 10.158, 16.904], [2.582, 4.645, 16.903], [-2.241, 4.636, 16.933], [-3.722, 14.004, 19.627], [0.169, 16.952, 19.604], [-0.778, 14.378, 19.591], [-5.628, 16.2, 19.61], [-1.763, 19.139, 19.623], [-2.739, 16.563, 19.631], [-7.575, 18.403, 19.598], [-3.715, 21.34, 19.61], [-4.67, 18.767, 19.6], [-9.511, 20.621, 19.602], [-5.622, 23.567, 19.606], [-6.6, 20.992, 19.598], [-11.442, 22.834, 19.644], [-7.582, 25.778, 19.635], [-8.555, 23.199, 19.596], [-2.369, 14.982, 22.084], [-3.34, 12.414, 22.092], [0.536, 15.356, 22.085], [-4.313, 17.19, 22.085], [-5.289, 14.617, 22.092], [-1.406, 17.555, 22.086], [-6.255, 19.398, 22.059], [-7.222, 16.829, 22.069], [-3.346, 19.766, 22.081], [-8.181, 21.606, 22.068], [-9.147, 19.029, 22.076], [-5.285, 21.968, 22.075], [-10.118, 23.807, 22.086], [-11.087, 21.233, 22.095], [-7.211, 24.177, 22.078], [-1.062, 15.97, 24.532], [-2.031, 13.398, 24.532], [-3.0, 10.826, 24.532], [-3.0, 18.175, 24.532], [-3.969, 15.603, 24.532], [-4.938, 13.031, 24.532], [-4.938, 20.38, 24.532], [-5.908, 17.808, 24.532], [-6.877, 15.236, 24.532], [-6.877, 22.585, 24.532], [-7.846, 20.013, 24.532], [-8.815, 17.44, 24.532], [-8.815, 24.79, 24.532], [-9.784, 22.218, 24.532], [-10.753, 19.645, 24.532], [-3.646, 14.011, 26.899], [0.23, 16.95, 26.899], [-0.739, 14.378, 26.899], [-5.585, 16.215, 26.899], [-1.708, 19.155, 26.899], [-2.677, 16.583, 26.899], [-7.523, 18.42, 26.899], [-3.646, 21.36, 26.899], [-4.615, 18.788, 26.899], [-9.461, 20.625, 26.899], [-5.585, 23.565, 26.899], [-6.554, 20.993, 26.899], [-11.4, 22.83, 26.899], [-7.523, 25.77, 26.899], [-8.492, 23.198, 26.899]]}, "structure_relaxed_by_DFT": {"cell_angstrom": [[4.846, 5.512, 0.0], [-9.691, 11.024, 0.0], [0.0, 0.0, 32.399]], "elements": ["O", "O", "O", "O", "O", "O", "O", "O", "Ta", "Ta", "Ta", "Ta", "Ta", "Ta", "Ta", "Ta", "O", "O", "O", "O", "O", "O", "O", "O", "O", "O", "O", "O", "O", "O", "O", "O", "O", "O", "O", "O", "O", "O", "O", "O", "Ta", "Ta", "Ta", "Ta", "Ta", "Ta", "Ta", "Ta", "O", "O", "O", "O", "O", "O", "O", "O", "O", "O", "O", "O", "O", "O", "O", "O", "Ta", "Ta", "Ta", "Ta", "Ta", "Ta", "Ta", "Ta", "O", "O", "O", "O", "O", "O", "O", "O", "O", "O", "O", "O", "O", "O", "O", "O", "O", "O", "O", "O", "O", "O", "O", "O", "Ta", "Ta", "Ta", "Ta", "Ta", "Ta", "Ta", "Ta", "O", "O", "O", "O", "O", "O", "O", "O", "Au", "Au", "Au", "Au", "Au", "Au", "Au", "Au", "Au", "Au", "Au", "Au", "Au", "Au", "Au", "Au", "Au", "Au", "Au", "Au", "Au", "Au", "Au", "Au", "Au", "Au", "Au", "Au", "Au", "Au", "Au", "Au", "Au", "Au", "Au", "Au", "Au", "Au", "Au", "Au", "Au", "Au", "Au", "Au", "Au", "Au", "Au", "Au", "Au", "Au", "Au", "Au", "Au", "Au", "Au", "Au", "Au", "Au", "Au", "Au"], "positions_angstrom": [[-4.699, 5.942, 5.5], [-4.699, 11.454, 5.5], [0.146, 0.429, 5.5], [0.146, 5.942, 5.5], [-0.143, 8.697, 5.5], [-4.989, 8.697, 5.5], [-4.989, 14.21, 5.5], [-0.143, 3.185, 5.5], [-3.766, 9.945, 6.303], [-8.612, 9.945, 6.303], [1.08, 4.433, 6.303], [-3.766, 4.433, 6.303], [-1.078, 7.189, 6.302], [-5.924, 7.189, 6.302], [-5.924, 12.701, 6.302], [-1.078, 1.677, 6.302], [-2.555, 8.439, 6.341], [-7.401, 8.439, 6.341], [2.29, 2.927, 6.341], [-2.555, 2.927, 6.341], [-2.287, 11.194, 6.339], [-7.133, 11.194, 6.339], [2.558, 5.682, 6.339], [-2.287, 5.682, 6.339], [-4.359, 10.042, 8.094], [-4.359, 15.554, 8.094], [0.487, 4.53, 8.094], [0.487, 10.042, 8.094], [-0.487, 7.285, 8.094], [-5.333, 7.285, 8.094], [-5.333, 12.797, 8.094], [-0.487, 1.773, 8.094], [-2.145, 9.157, 9.439], [-6.991, 9.157, 9.439], [2.701, 3.645, 9.439], [-2.145, 3.645, 9.439], [-2.701, 6.401, 9.439], [-2.701, 11.913, 9.439], [-7.547, 11.913, 9.439], [2.145, 6.401, 9.439], [-1.196, 7.629, 9.828], [-6.042, 7.629, 9.828], [-6.042, 13.141, 9.828], [-1.196, 2.117, 9.828], [-3.649, 10.385, 9.827], [-8.495, 10.385, 9.827], [1.196, 4.873, 9.827], [-3.649, 4.873, 9.827], [-0.35, 5.832, 10.637], [-0.35, 11.344, 10.637], [-5.196, 11.344, 10.637], [4.496, 5.832, 10.637], [-4.496, 8.588, 10.637], [-4.496, 14.1, 10.637], [0.35, 3.076, 10.637], [0.35, 8.588, 10.637], [-2.075, 7.52, 11.75], [-2.074, 13.036, 11.751], [-6.92, 13.035, 11.752], [2.771, 7.524, 11.754], [-2.773, 10.277, 11.748], [-7.618, 10.279, 11.752], [2.073, 4.767, 11.753], [-2.773, 4.766, 11.754], [-1.225, 5.72, 12.559], [-1.227, 11.229, 12.551], [-6.07, 11.232, 12.556], [3.619, 5.72, 12.559], [-3.625, 8.471, 12.55], [-3.62, 13.99, 12.56], [1.224, 2.963, 12.555], [1.225, 8.477, 12.561], [-0.282, 9.703, 12.947], [-5.127, 9.704, 12.947], [-5.129, 15.217, 12.947], [-0.284, 4.191, 12.946], [-4.566, 6.945, 12.947], [-4.564, 12.461, 12.946], [0.281, 1.435, 12.947], [0.28, 6.949, 12.948], [-2.916, 8.821, 14.282], [-7.772, 8.832, 14.298], [1.917, 3.315, 14.295], [-2.931, 3.309, 14.308], [-1.919, 6.064, 14.301], [-1.931, 11.578, 14.285], [-6.767, 11.585, 14.294], [2.924, 6.074, 14.3], [-4.662, 10.486, 15.988], [-4.666, 16.006, 16.006], [0.179, 4.975, 16.005], [0.196, 10.494, 16.001], [-0.187, 7.731, 16.012], [-5.038, 7.73, 15.983], [-5.029, 13.251, 15.992], [-0.189, 2.224, 16.016], [-3.528, 8.932, 16.061], [-3.523, 14.454, 16.089], [1.32, 3.426, 16.081], [1.314, 8.939, 16.093], [-1.326, 6.18, 16.09], [-1.328, 11.69, 16.068], [-6.161, 11.698, 16.078], [3.523, 6.18, 16.087], [-2.647, 7.363, 16.838], [-2.625, 12.88, 16.828], [-7.458, 12.901, 16.851], [2.22, 7.378, 16.881], [-2.217, 10.115, 16.824], [-7.07, 10.145, 16.853], [2.615, 4.627, 16.847], [-2.215, 4.611, 16.876], [-3.804, 14.011, 19.39], [0.095, 16.96, 19.351], [-0.827, 14.385, 19.388], [-5.686, 16.214, 19.388], [-1.822, 19.148, 19.432], [-2.808, 16.565, 19.438], [-7.656, 18.403, 19.412], [-3.794, 21.331, 19.392], [-4.739, 18.771, 19.367], [-9.579, 20.614, 19.354], [-5.684, 23.561, 19.373], [-6.668, 20.999, 19.407], [-11.493, 22.848, 19.443], [-7.659, 25.792, 19.44], [-8.635, 23.2, 19.388], [-2.39, 14.968, 21.816], [-3.362, 12.407, 21.815], [0.517, 15.358, 21.825], [-4.335, 17.188, 21.826], [-5.308, 14.613, 21.832], [-1.424, 17.544, 21.822], [-6.276, 19.39, 21.805], [-7.244, 16.817, 21.804], [-3.367, 19.758, 21.816], [-8.203, 21.599, 21.804], [-9.173, 19.028, 21.812], [-5.306, 21.965, 21.819], [-10.137, 23.806, 21.833], [-11.104, 21.225, 21.826], [-7.228, 24.166, 21.808], [-1.014, 15.966, 24.206], [-1.983, 13.393, 24.206], [-2.952, 10.821, 24.206], [-2.952, 18.171, 24.206], [-3.921, 15.598, 24.206], [-4.89, 13.026, 24.206], [-4.89, 20.375, 24.206], [-5.86, 17.803, 24.206], [-6.829, 15.231, 24.206], [-6.829, 22.58, 24.206], [-7.798, 20.008, 24.206], [-8.767, 17.436, 24.206], [-8.767, 24.785, 24.206], [-9.736, 22.213, 24.206], [-10.705, 19.64, 24.206], [-3.598, 14.006, 26.573], [0.278, 16.946, 26.573], [-0.691, 14.373, 26.573], [-5.537, 16.211, 26.573], [-1.66, 19.15, 26.573], [-2.629, 16.578, 26.573], [-7.475, 18.416, 26.573], [-3.598, 21.355, 26.573], [-4.567, 18.783, 26.573], [-9.413, 20.62, 26.573], [-5.537, 23.56, 26.573], [-6.506, 20.988, 26.573], [-11.352, 22.825, 26.573], [-7.475, 25.765, 26.573], [-8.444, 23.193, 26.573]]}, "run_times": ["search of a film's placings with PET-MAD (172 atoms): 56 s on 16 vCPUs (Intel Xeon).", "r²SCAN+rVV10 relaxation of a slab, 5 runs (60 to 172 atoms): 65 to 1,266 s each on 16 vCPUs (AMD EPYC).", "r²SCAN+rVV10 levels of a slab (172 atoms): 180 s on 16 vCPUs (AMD EPYC)."]}